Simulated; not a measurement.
{"material": "amorphous Be₀.₈Ta₀.₂O₁.₁₁N₀.₁₂ on Ge", "family": "amorphous insulators on silicon, germanium and other cubic channels", "design": {"channel": "Ge", "host": "Be", "guest": "Ta", "share": 0.2, "nitrogen": 0.1}, "what": "one periodic stack of amorphous Be₀.₈Ta₀.₂O₁.₁₁N₀.₁₂ and Ge(001), with two interfaces", "formula": "Be60Ta15Ge88N11O97", "method": "A stack is periodic, with two abrupt interfaces on Ge(001), and has no native oxide, interlayer, hydrogen or fixed charge. The insulator has just enough extra anions to take the electrons of the faces' cut bonds. The insulator was melted and quenched between the faces by the learned potential PET-MAD, with every mass set to 25 u, under restraints that keep the channel whole, its back bonds free of anions, the anions apart and the film unpolarised. Then r²SCAN relaxed it for up to about eight steps at one k-point, with the channel's inner planes held, and lined up the two sides by the potentials at their atoms. The insulator's edges are medians over 6 cells of the glass alone, which PET-MAD quenched and r²SCAN relaxed. They are from PBE0 with 1/ε∞ of exact exchange, in one snapshot of PET-MAD's zero-point and 300 K vibrations. The channel's edges are HSE06's at r²SCAN's lattice, with the valence edge raised as spin–orbit coupling raises r²SCAN's. The code is our DFT code, but for the channel's lattice and spin–orbit shift and the glass's ε∞, which are VASP's.", "check_against_measurements": {"summary": "This method failed its check, against internal photoemission from one group on 12 channels and photoemission from seven groups on silicon. Between channels, a change in the insulator's conduction edge over the channel's valence edge was 0.68 eV off (root mean square), where 0.5 was allowed and predicting no change gives 0.70. A change of insulator was 0.69 eV off for electrons, against 0.64, and 0.87 for holes, against 0.92. Without silica, both were about twice as far off as predicting no change. Against internal photoemission, the conduction edges of insulators other than silica lay 0.5 eV too low on silicon, on average, and 0.5 eV too high on germanium. Barriers for holes were 0.7 eV too high on average, and Al₂O₃'s and HfO₂'s on silicon 0.9 to 2.3 eV too high. Nine of the alloy channels weren't compared, SiGe among them. The channel's gap, which the barrier for electrons subtracts, is unchecked, as are the density, the permittivity and the bonds.", "properties": {}}, "caveats": ["The potential feels no long-range field, and it sets where the ions near the interface end up, and so the interface's dipole. Melting eight pairs again in r²SCAN moved their mean barriers by up to 0.7 eV, and the standard errors leave that out.", "A stack has a gap if r²SCAN gives it over 0.3 eV at its one k-point. The others are averaged in, and the mean is unsound if they are the majority.", "By our own rule, a cell is partly crystallised if its cations' strongest Bragg peak is over half a perfect crystal's. Glassy ones have 0.15 to 0.4 of it, and some lie between.", "The hybrid's gaps of these glasses can miss those of real films by about 2 eV either way. Silica's is 9.9 eV against a measured 8.9 (Afanas'ev and Stesmans, 2000)."], "this_stack": {"electron_barrier_ev": 2.537, "hole_barrier_ev": 2.808, "r2scan_gap_at_one_k_point_ev": 0.669}, "mean_of_all_stacks": {"electron_barrier_ev": 2.541, "hole_barrier_ev": 2.804, "percent_with_a_gap": 90.0}, "partly_crystallised": false, "strongest_bragg_peak_of_the_cations": 0.168, "mean_atom_of_the_channel_faces": {"bonds_to_insulator_anions": 2.062, "bonds_to_insulator_cations": 0.0, "bonds_along_the_face": 0.0, "share_with_under_four_bonds": 0.0}, "largest_force_left_ev_angstrom": 0.47, "quench_ps": 15.0, "structure_from_learned_potential": {"lattice_angstrom": [[11.361, 0.0, 0.0], [0.0, 11.361, 0.0], [0.0, 0.0, 30.835]], "sites_fractional": [["Ge", 0.0213, 0.012, 0.473], ["Ge", 0.2587, 0.2671, 0.4646], ["Ge", 0.9877, 0.4801, 0.4554], ["Ge", 0.2789, 0.781, 0.4689], ["Ge", 0.4873, 0.9795, 0.4568], ["Ge", 0.7789, 0.273, 0.4711], ["Ge", 0.4891, 0.4954, 0.4649], ["Ge", 0.7391, 0.7552, 0.4481], ["Ge", 0.1217, 0.3655, 0.4127], ["Ge", 0.3755, 0.1298, 0.4178], ["Ge", 0.1292, 0.8776, 0.4208], ["Ge", 0.368, 0.6279, 0.419], ["Ge", 0.6314, 0.3765, 0.4208], ["Ge", 0.876, 0.1205, 0.4231], ["Ge", 0.6132, 0.8763, 0.405], ["Ge", 0.8804, 0.6276, 0.4126], ["Ge", 0.9953, 0.2394, 0.37], ["Ge", 0.2497, 0.0036, 0.3714], ["Ge", 0.0077, 0.7542, 0.3703], ["Ge", 0.2484, 0.4994, 0.3706], ["Ge", 0.5044, 0.2522, 0.3718], ["Ge", 0.7523, 0.0048, 0.3699], ["Ge", 0.4903, 0.7416, 0.3671], ["Ge", 0.75, 0.5009, 0.37], ["Ge", 0.125, 0.125, 0.3224], ["Ge", 0.375, 0.375, 0.3224], ["Ge", 0.125, 0.625, 0.3224], ["Ge", 0.375, 0.875, 0.3224], ["Ge", 0.625, 0.125, 0.3224], ["Ge", 0.875, 0.375, 0.3224], ["Ge", 0.625, 0.625, 0.3224], ["Ge", 0.875, 0.875, 0.3224], ["Ge", 0.0, 0.0, 0.2763], ["Ge", 0.25, 0.25, 0.2763], ["Ge", 0.0, 0.5, 0.2763], ["Ge", 0.25, 0.75, 0.2763], ["Ge", 0.5, 0.0, 0.2763], ["Ge", 0.75, 0.25, 0.2763], ["Ge", 0.5, 0.5, 0.2763], ["Ge", 0.75, 0.75, 0.2763], ["Ge", 0.125, 0.375, 0.2303], ["Ge", 0.375, 0.125, 0.2303], ["Ge", 0.125, 0.875, 0.2303], ["Ge", 0.375, 0.625, 0.2303], ["Ge", 0.625, 0.375, 0.2303], ["Ge", 0.875, 0.125, 0.2303], ["Ge", 0.625, 0.875, 0.2303], ["Ge", 0.875, 0.625, 0.2303], ["Ge", 0.0, 0.25, 0.1842], ["Ge", 0.25, 0.0, 0.1842], ["Ge", 0.0, 0.75, 0.1842], ["Ge", 0.25, 0.5, 0.1842], ["Ge", 0.5, 0.25, 0.1842], ["Ge", 0.75, 0.0, 0.1842], ["Ge", 0.5, 0.75, 0.1842], ["Ge", 0.75, 0.5, 0.1842], ["Ge", 0.125, 0.125, 0.1382], ["Ge", 0.375, 0.375, 0.1382], ["Ge", 0.125, 0.625, 0.1382], ["Ge", 0.375, 0.875, 0.1382], ["Ge", 0.625, 0.125, 0.1382], ["Ge", 0.875, 0.375, 0.1382], ["Ge", 0.625, 0.625, 0.1382], ["Ge", 0.875, 0.875, 0.1382], ["Ge", 0.9964, 0.0033, 0.0925], ["Ge", 0.2579, 0.2468, 0.0928], ["Ge", 0.9994, 0.4985, 0.0936], ["Ge", 0.2512, 0.7521, 0.0945], ["Ge", 0.5032, 0.0046, 0.0889], ["Ge", 0.7492, 0.2531, 0.0889], ["Ge", 0.508, 0.4919, 0.0942], ["Ge", 0.7559, 0.7534, 0.0893], ["Ge", 0.1422, 0.3878, 0.0524], ["Ge", 0.3786, 0.1314, 0.0407], ["Ge", 0.1208, 0.8715, 0.0503], ["Ge", 0.3877, 0.6276, 0.0559], ["Ge", 0.6175, 0.3738, 0.0406], ["Ge", 0.8902, 0.1408, 0.0447], ["Ge", 0.642, 0.8933, 0.0427], ["Ge", 0.8865, 0.6215, 0.0446], ["Ge", 0.0508, 0.2484, 0.0048], ["Ge", 0.2279, 0.0073, 0.0043], ["Ge", 0.0507, 0.7135, 0.0022], ["Ge", 0.2615, 0.5216, 0.0074], ["Ge", 0.4528, 0.2971, 0.9904], ["Ge", 0.7677, 0.0294, 0.9951], ["Ge", 0.5172, 0.7428, 0.0111], ["Ge", 0.7306, 0.5268, 0.0002], ["O", 0.0462, 0.28, 0.8351], ["O", 0.7213, 0.033, 0.797], ["Be", 0.0297, 0.7442, 0.5796], ["O", 0.2382, 0.9325, 0.9532], ["Be", 0.7646, 0.9735, 0.6821], ["O", 0.9804, 0.6534, 0.8752], ["Be", 0.4394, 0.8755, 0.5384], ["O", 0.9417, 0.0694, 0.8243], ["Be", 0.876, 0.11, 0.6254], ["Be", 0.9875, 0.8197, 0.7848], ["Ta", 0.1572, 0.3271, 0.7335], ["O", 0.5672, 0.6219, 0.897], ["Be", 0.7424, 0.2427, 0.7595], ["N", 0.094, 0.1608, 0.7591], ["Be", 0.027, 0.753, 0.9063], ["O", 0.1077, 0.0094, 0.884], ["O", 0.0842, 0.1129, 0.6657], ["O", 0.4976, 0.2572, 0.5407], ["Be", 0.5709, 0.1034, 0.7074], ["O", 0.937, 0.0005, 0.6051], ["Be", 0.3834, 0.3263, 0.5288], ["Be", 0.6689, 0.6466, 0.933], ["O", 0.104, 0.5524, 0.4813], ["Be", 0.9278, 0.8778, 0.6345], ["O", 0.7086, 0.6684, 0.556], ["Be", 0.239, 0.5642, 0.6599], ["N", 0.3944, 0.8784, 0.4881], ["Be", 0.3462, 0.661, 0.789], ["O", 0.9075, 0.7966, 0.5899], ["Be", 0.2392, 0.8024, 0.5649], ["Be", 0.36, 0.9221, 0.6228], ["O", 0.9593, 0.5142, 0.6272], ["O", 0.7643, 0.7488, 0.9228], ["O", 0.3445, 0.8804, 0.5738], ["Ta", 0.0638, 0.3067, 0.8985], ["Ta", 0.9816, 0.1187, 0.7121], ["O", 0.1453, 0.4709, 0.8623], ["O", 0.2116, 0.7316, 0.5207], ["O", 0.2189, 0.6277, 0.7674], ["Be", 0.5841, 0.1537, 0.5292], ["Be", 0.0303, 0.0267, 0.5699], ["O", 0.6814, 0.8297, 0.8504], ["O", 0.3581, 0.1866, 0.8132], ["Be", 0.8527, 0.051, 0.7823], ["Be", 0.4416, 0.6226, 0.8789], ["Ta", 0.6483, 0.1922, 0.9119], ["Be", 0.6454, 0.9458, 0.5832], ["O", 0.3913, 0.8371, 0.8881], ["O", 0.263, 0.255, 0.5244], ["Be", 0.5659, 0.8528, 0.6627], ["O", 0.9289, 0.972, 0.7423], ["N", 0.0161, 0.6152, 0.559], ["Be", 0.881, 0.9141, 0.5608], ["O", 0.7205, 0.2159, 0.5223], ["N", 0.5243, 0.1849, 0.6626], ["Be", 0.951, 0.8507, 0.707], ["Be", 0.6777, 0.9291, 0.5147], ["N", 0.5471, 0.4505, 0.7025], ["Be", 0.1707, 0.0824, 0.627], ["Be", 0.2263, 0.1106, 0.7554], ["Be", 0.8656, 0.8363, 0.9383], ["O", 0.981, 0.7652, 0.9551], ["Be", 0.4447, 0.4541, 0.8261], ["O", 0.9926, 0.3011, 0.7033], ["Ta", 0.0952, 0.6064, 0.7319], ["O", 0.0346, 0.8667, 0.6673], ["O", 0.5484, 0.1901, 0.8608], ["Be", 0.8072, 0.4515, 0.903], ["Be", 0.6387, 0.5558, 0.8632], ["O", 0.489, 0.251, 0.9363], ["O", 0.6566, 0.6358, 0.469], ["O", 0.8227, 0.1994, 0.5945], ["Be", 0.2197, 0.0198, 0.9121], ["O", 0.7569, 0.5241, 0.9444], ["N", 0.1882, 0.6495, 0.9783], ["Be", 0.0719, 0.5341, 0.6007], ["O", 0.8657, 0.1863, 0.7611], ["O", 0.0977, 0.8621, 0.8105], ["O", 0.9686, 0.1775, 0.9136], ["O", 0.3781, 0.5821, 0.8333], ["Be", 0.7265, 0.7527, 0.6573], ["Be", 0.2851, 0.5079, 0.8672], ["O", 0.8369, 0.0906, 0.6733], ["O", 0.7724, 0.5686, 0.8645], ["N", 0.9331, 0.8632, 0.884], ["O", 0.6088, 0.7345, 0.6864], ["O", 0.6549, 0.2112, 0.7239], ["Be", 0.3984, 0.8533, 0.8378], ["O", 0.9443, 0.4338, 0.8935], ["O", 0.9893, 0.9607, 0.528], ["O", 0.7832, 0.6316, 0.6392], ["O", 0.8271, 0.8523, 0.6751], ["O", 0.5809, 0.4877, 0.8284], ["O", 0.4996, 0.0472, 0.7471], ["O", 0.5876, 0.0416, 0.4963], ["O", 0.6237, 0.8305, 0.763], ["Be", 0.7527, 0.1196, 0.5611], ["Be", 0.2969, 0.418, 0.6071], ["O", 0.623, 0.6456, 0.9852], ["Be", 0.6062, 0.7514, 0.5808], ["Be", 0.125, 0.7825, 0.6505], ["Ta", 0.3787, 0.2235, 0.8717], ["O", 0.1565, 0.7871, 0.894], ["Be", 0.5891, 0.9448, 0.7416], ["O", 0.855, 0.7761, 0.8012], ["Be", 0.1785, 0.1521, 0.5346], ["Be", 0.8601, 0.5299, 0.6617], ["O", 0.4564, 0.3876, 0.7805], ["O", 0.4957, 0.6642, 0.5934], ["O", 0.6849, 0.1448, 0.971], ["O", 0.2292, 0.3642, 0.7874], ["Be", 0.1094, 0.6292, 0.5201], ["Ta", 0.6331, 0.9832, 0.8454], ["O", 0.3519, 0.4146, 0.9789], ["Be", 0.0973, 0.8819, 0.8605], ["O", 0.2025, 0.5125, 0.6127], ["O", 0.61, 0.0906, 0.5812], ["Be", 0.4398, 0.9665, 0.9005], ["O", 0.0521, 0.3455, 0.9606], ["O", 0.3278, 0.6051, 0.9081], ["O", 0.3438, 0.0652, 0.8979], ["O", 0.2766, 0.9989, 0.7739], ["O", 0.4096, 0.431, 0.5764], ["Be", 0.7635, 0.3205, 0.5847], ["O", 0.1371, 0.1006, 0.5779], ["O", 0.5276, 0.5415, 0.5206], ["N", 0.2996, 0.2233, 0.7272], ["O", 0.6897, 0.6293, 0.7635], ["O", 0.3284, 0.794, 0.8034], ["N", 0.3013, 0.0429, 0.6426], ["N", 0.744, 0.3867, 0.7652], ["O", 0.3758, 0.3913, 0.8661], ["O", 0.4729, 0.9672, 0.8257], ["Ta", 0.285, 0.7513, 0.9326], ["Be", 0.3555, 0.2941, 0.7767], ["Be", 0.0238, 0.5292, 0.8747], ["Be", 0.5818, 0.1795, 0.6155], ["O", 0.73, 0.3279, 0.9041], ["O", 0.0098, 0.7528, 0.741], ["O", 0.2208, 0.2516, 0.8993], ["O", 0.1364, 0.1257, 0.9863], ["Be", 0.1146, 0.3977, 0.8154], ["O", 0.8913, 0.3794, 0.4854], ["Be", 0.2268, 0.8806, 0.7911], ["Ta", 0.6012, 0.4858, 0.7656], ["Be", 0.7314, 0.7569, 0.7766], ["O", 0.4676, 0.6281, 0.7494], ["O", 0.7595, 0.0819, 0.881], ["Be", 0.4506, 0.565, 0.7033], ["Ta", 0.8502, 0.5945, 0.5823], ["O", 0.1533, 0.6698, 0.6769], ["O", 0.3743, 0.5987, 0.6649], ["O", 0.2948, 0.3018, 0.6321], ["O", 0.1452, 0.7896, 0.6001], ["Ta", 0.8951, 0.4124, 0.7356], ["Ta", 0.637, 0.3316, 0.6793], ["Be", 0.5199, 0.3452, 0.5766], ["Ta", 0.3547, 0.1843, 0.6669], ["O", 0.186, 0.4662, 0.6997], ["Ta", 0.8268, 0.7306, 0.8626], ["O", 0.6321, 0.9753, 0.6932], ["O", 0.6253, 0.3187, 0.6091], ["Ta", 0.9306, 0.034, 0.8839], ["Be", 0.0155, 0.178, 0.8037], ["O", 0.3767, 0.3865, 0.4816], ["O", 0.7702, 0.8574, 0.4883], ["O", 0.7904, 0.3999, 0.6739], ["O", 0.5745, 0.8644, 0.5474], ["Be", 0.6412, 0.6194, 0.5167], ["Be", 0.4085, 0.0382, 0.7843], ["Be", 0.4675, 0.5564, 0.5661], ["N", 0.0323, 0.4505, 0.7706], ["O", 0.7947, 0.4448, 0.5701], ["Be", 0.5811, 0.7168, 0.7358], ["O", 0.128, 0.1195, 0.489], ["O", 0.8531, 0.9682, 0.9529], ["O", 0.4156, 0.782, 0.9709], ["O", 0.433, 0.8363, 0.6501], ["O", 0.9162, 0.5583, 0.7089], ["Be", 0.4393, 0.6996, 0.6386], ["O", 0.5691, 0.002, 0.9057], ["O", 0.7628, 0.9798, 0.5537], ["O", 0.6544, 0.8432, 0.6197]]}, "structure_after_r2scan": {"lattice_angstrom": [[11.361, 0.0, 0.0], [0.0, 11.361, 0.0], [0.0, 0.0, 30.835]], "sites_fractional": [["Ge", 0.0189, 0.0139, 0.4679], ["Ge", 0.2495, 0.2566, 0.4621], ["Ge", 0.9874, 0.4726, 0.4528], ["Ge", 0.2729, 0.7752, 0.4645], ["Ge", 0.4822, 0.973, 0.4528], ["Ge", 0.7745, 0.2696, 0.4683], ["Ge", 0.4785, 0.4844, 0.46], ["Ge", 0.7449, 0.7504, 0.4496], ["Ge", 0.1206, 0.3608, 0.4103], ["Ge", 0.3734, 0.1273, 0.4162], ["Ge", 0.1266, 0.8762, 0.4187], ["Ge", 0.3656, 0.6245, 0.4174], ["Ge", 0.6294, 0.3747, 0.4197], ["Ge", 0.8726, 0.1209, 0.4211], ["Ge", 0.6183, 0.8711, 0.4057], ["Ge", 0.8833, 0.6258, 0.4125], ["Ge", 0.993, 0.237, 0.368], ["Ge", 0.2483, 0.0018, 0.3697], ["Ge", 0.0061, 0.753, 0.3686], ["Ge", 0.2469, 0.4973, 0.3691], ["Ge", 0.5031, 0.2508, 0.3705], ["Ge", 0.7513, 0.0025, 0.3685], ["Ge", 0.4911, 0.74, 0.3667], ["Ge", 0.7493, 0.5008, 0.3696], ["Ge", 0.125, 0.125, 0.3224], ["Ge", 0.375, 0.375, 0.3224], ["Ge", 0.125, 0.625, 0.3224], ["Ge", 0.375, 0.875, 0.3224], ["Ge", 0.625, 0.125, 0.3224], ["Ge", 0.875, 0.375, 0.3224], ["Ge", 0.625, 0.625, 0.3224], ["Ge", 0.875, 0.875, 0.3224], ["Ge", 0.0, 0.0, 0.2763], ["Ge", 0.25, 0.25, 0.2763], ["Ge", 0.0, 0.5, 0.2763], ["Ge", 0.25, 0.75, 0.2763], ["Ge", 0.5, 0.0, 0.2763], ["Ge", 0.75, 0.25, 0.2763], ["Ge", 0.5, 0.5, 0.2763], ["Ge", 0.75, 0.75, 0.2763], ["Ge", 0.125, 0.375, 0.2303], ["Ge", 0.375, 0.125, 0.2303], ["Ge", 0.125, 0.875, 0.2303], ["Ge", 0.375, 0.625, 0.2303], ["Ge", 0.625, 0.375, 0.2303], ["Ge", 0.875, 0.125, 0.2303], ["Ge", 0.625, 0.875, 0.2303], ["Ge", 0.875, 0.625, 0.2303], ["Ge", 0.0, 0.25, 0.1842], ["Ge", 0.25, 0.0, 0.1842], ["Ge", 0.0, 0.75, 0.1842], ["Ge", 0.25, 0.5, 0.1842], ["Ge", 0.5, 0.25, 0.1842], ["Ge", 0.75, 0.0, 0.1842], ["Ge", 0.5, 0.75, 0.1842], ["Ge", 0.75, 0.5, 0.1842], ["Ge", 0.125, 0.125, 0.1382], ["Ge", 0.375, 0.375, 0.1382], ["Ge", 0.125, 0.625, 0.1382], ["Ge", 0.375, 0.875, 0.1382], ["Ge", 0.625, 0.125, 0.1382], ["Ge", 0.875, 0.375, 0.1382], ["Ge", 0.625, 0.625, 0.1382], ["Ge", 0.875, 0.875, 0.1382], ["Ge", 0.9945, 0.0042, 0.0922], ["Ge", 0.2548, 0.2486, 0.0926], ["Ge", 0.9954, 0.5004, 0.0934], ["Ge", 0.2473, 0.7547, 0.0944], ["Ge", 0.5013, 0.0068, 0.0885], ["Ge", 0.7453, 0.2547, 0.0886], ["Ge", 0.5043, 0.4956, 0.0936], ["Ge", 0.7524, 0.7552, 0.089], ["Ge", 0.1353, 0.3871, 0.0519], ["Ge", 0.372, 0.1313, 0.0393], ["Ge", 0.1152, 0.8708, 0.0486], ["Ge", 0.3799, 0.6286, 0.0546], ["Ge", 0.6122, 0.3778, 0.0387], ["Ge", 0.8838, 0.139, 0.0436], ["Ge", 0.6348, 0.8913, 0.0407], ["Ge", 0.8784, 0.6214, 0.0434], ["Ge", 0.0425, 0.2488, 0.0044], ["Ge", 0.2175, 0.01, 0.0028], ["Ge", 0.0375, 0.7151, 0.0005], ["Ge", 0.2522, 0.5215, 0.0069], ["Ge", 0.4438, 0.3005, 0.9913], ["Ge", 0.7599, 0.0287, 0.9936], ["Ge", 0.5058, 0.744, 0.0086], ["Ge", 0.7203, 0.5323, 0.9974], ["O", 0.0392, 0.2734, 0.8354], ["O", 0.6892, 0.0846, 0.7992], ["Be", 0.0225, 0.734, 0.5738], ["O", 0.2203, 0.9311, 0.9517], ["Be", 0.7568, 0.9605, 0.6766], ["O", 0.9662, 0.653, 0.8713], ["Be", 0.4322, 0.8688, 0.5337], ["O", 0.9216, 0.0761, 0.8263], ["Be", 0.8668, 0.1057, 0.6251], ["Be", 0.9675, 0.8314, 0.7735], ["Ta", 0.1399, 0.3146, 0.7306], ["O", 0.5533, 0.6218, 0.8927], ["Be", 0.7085, 0.2121, 0.7576], ["N", 0.0794, 0.15, 0.7596], ["Be", 0.0124, 0.75, 0.9035], ["O", 0.0901, 0.0089, 0.8813], ["O", 0.0767, 0.0968, 0.667], ["O", 0.4938, 0.2519, 0.5352], ["Be", 0.5538, 0.0747, 0.6997], ["O", 0.9333, 0.0036, 0.605], ["Be", 0.3777, 0.321, 0.5251], ["Be", 0.6559, 0.6485, 0.9289], ["O", 0.1079, 0.5364, 0.4792], ["Be", 0.9216, 0.8745, 0.6247], ["O", 0.6992, 0.6572, 0.5512], ["Be", 0.2239, 0.5483, 0.6557], ["N", 0.3878, 0.8728, 0.4833], ["Be", 0.2844, 0.6595, 0.7994], ["O", 0.9037, 0.7969, 0.5785], ["Be", 0.2337, 0.7921, 0.5602], ["Be", 0.3509, 0.9137, 0.6182], ["O", 0.9477, 0.489, 0.6194], ["O", 0.7472, 0.7522, 0.9181], ["O", 0.3363, 0.8746, 0.5686], ["Ta", 0.0502, 0.31, 0.8984], ["Ta", 0.9707, 0.0968, 0.7124], ["O", 0.1308, 0.4698, 0.8602], ["O", 0.2061, 0.7232, 0.5157], ["O", 0.1854, 0.619, 0.7687], ["Be", 0.58, 0.1467, 0.5254], ["Be", 0.0128, 0.0221, 0.5663], ["O", 0.6811, 0.8532, 0.8453], ["O", 0.3275, 0.1934, 0.8155], ["Be", 0.8219, 0.097, 0.7942], ["Be", 0.4251, 0.6189, 0.8779], ["Ta", 0.6341, 0.1988, 0.9117], ["Be", 0.6399, 0.939, 0.579], ["O", 0.3743, 0.8382, 0.8871], ["O", 0.2568, 0.2497, 0.5219], ["Be", 0.5598, 0.8354, 0.6547], ["O", 0.9388, 0.9429, 0.7354], ["N", 0.0071, 0.6037, 0.5538], ["Be", 0.8612, 0.8872, 0.5394], ["O", 0.7179, 0.2015, 0.5165], ["N", 0.5116, 0.1661, 0.6584], ["Be", 0.9442, 0.8327, 0.6973], ["Be", 0.6697, 0.9268, 0.5121], ["N", 0.5189, 0.4213, 0.6963], ["Be", 0.1549, 0.069, 0.6247], ["Be", 0.2135, 0.1042, 0.7534], ["Be", 0.8521, 0.8319, 0.9347], ["O", 0.9651, 0.7596, 0.9525], ["Be", 0.4284, 0.453, 0.8234], ["O", 0.9809, 0.2855, 0.6993], ["Ta", 0.0726, 0.5911, 0.7278], ["O", 0.0267, 0.8476, 0.658], ["O", 0.5308, 0.187, 0.8606], ["Be", 0.793, 0.4551, 0.9002], ["Be", 0.6237, 0.5581, 0.8574], ["O", 0.4788, 0.2534, 0.9372], ["O", 0.656, 0.6312, 0.4655], ["O", 0.8097, 0.1948, 0.5942], ["Be", 0.2008, 0.0169, 0.9102], ["O", 0.7458, 0.5287, 0.9413], ["N", 0.1743, 0.6477, 0.9769], ["Be", 0.0609, 0.517, 0.5951], ["O", 0.8473, 0.1822, 0.7563], ["O", 0.0719, 0.864, 0.8063], ["O", 0.9575, 0.1772, 0.9133], ["O", 0.3555, 0.5805, 0.8324], ["Be", 0.7246, 0.7429, 0.6499], ["Be", 0.2697, 0.5022, 0.8673], ["O", 0.8263, 0.081, 0.6729], ["O", 0.7573, 0.5722, 0.8598], ["N", 0.923, 0.8608, 0.8813], ["O", 0.6078, 0.7185, 0.6773], ["O", 0.6297, 0.1738, 0.7212], ["Be", 0.3766, 0.8521, 0.8375], ["O", 0.9288, 0.4339, 0.8902], ["O", 0.9777, 0.9626, 0.5215], ["O", 0.7861, 0.623, 0.6334], ["O", 0.8205, 0.8429, 0.667], ["O", 0.5643, 0.4908, 0.8225], ["O", 0.4791, 0.0057, 0.7363], ["O", 0.5841, 0.0337, 0.4916], ["O", 0.6237, 0.81, 0.7549], ["Be", 0.7483, 0.1159, 0.5587], ["Be", 0.2888, 0.4056, 0.603], ["O", 0.6099, 0.6469, 0.9815], ["Be", 0.5971, 0.7426, 0.5746], ["Be", 0.1176, 0.7624, 0.6447], ["Ta", 0.3606, 0.2245, 0.8716], ["O", 0.1421, 0.7861, 0.8917], ["Be", 0.5766, 0.9132, 0.7306], ["O", 0.8418, 0.7672, 0.796], ["Be", 0.1709, 0.1476, 0.5331], ["Be", 0.8525, 0.5093, 0.6555], ["O", 0.434, 0.383, 0.7789], ["O", 0.4834, 0.6566, 0.586], ["O", 0.6779, 0.1434, 0.9687], ["O", 0.2092, 0.362, 0.7841], ["Be", 0.1086, 0.6172, 0.5171], ["Ta", 0.6084, 0.9965, 0.8437], ["O", 0.3421, 0.4155, 0.9778], ["Be", 0.0716, 0.8809, 0.8572], ["O", 0.1896, 0.4947, 0.6083], ["O", 0.5999, 0.0829, 0.5765], ["Be", 0.4196, 0.9644, 0.9022], ["O", 0.0335, 0.3466, 0.9601], ["O", 0.3132, 0.6045, 0.9075], ["O", 0.3256, 0.0643, 0.8976], ["O", 0.2606, 0.987, 0.7689], ["O", 0.4, 0.4213, 0.5708], ["Be", 0.7517, 0.3193, 0.5923], ["O", 0.1249, 0.0921, 0.5745], ["O", 0.5179, 0.5334, 0.5147], ["N", 0.2836, 0.2144, 0.7253], ["O", 0.6895, 0.6068, 0.7555], ["O", 0.2961, 0.7921, 0.8061], ["N", 0.2895, 0.033, 0.6385], ["N", 0.7076, 0.3607, 0.75], ["O", 0.3654, 0.3934, 0.8658], ["O", 0.4565, 0.9548, 0.8193], ["Ta", 0.2673, 0.7508, 0.9317], ["Be", 0.332, 0.2913, 0.7761], ["Be", 0.0087, 0.5289, 0.8709], ["Be", 0.571, 0.1688, 0.6119], ["O", 0.7139, 0.3336, 0.9012], ["O", 0.9892, 0.736, 0.7341], ["O", 0.2074, 0.2576, 0.9012], ["O", 0.1253, 0.1265, 0.9837], ["Be", 0.0956, 0.3911, 0.8119], ["O", 0.8885, 0.3739, 0.4821], ["Be", 0.1994, 0.8789, 0.7893], ["Ta", 0.576, 0.4763, 0.7588], ["Be", 0.7283, 0.734, 0.7687], ["O", 0.4755, 0.6095, 0.736], ["O", 0.7434, 0.0862, 0.8815], ["Be", 0.4405, 0.5443, 0.6933], ["Ta", 0.8412, 0.5795, 0.5766], ["O", 0.1397, 0.6522, 0.6732], ["O", 0.3612, 0.5847, 0.6566], ["O", 0.2913, 0.2899, 0.6281], ["O", 0.1421, 0.7679, 0.5948], ["Ta", 0.8736, 0.3875, 0.73], ["Ta", 0.6251, 0.3083, 0.6811], ["Be", 0.5131, 0.3354, 0.5734], ["Ta", 0.3431, 0.1719, 0.6644], ["O", 0.1724, 0.4533, 0.6971], ["Ta", 0.8144, 0.7342, 0.8573], ["O", 0.6227, 0.9544, 0.6843], ["O", 0.6109, 0.3073, 0.6079], ["Ta", 0.9112, 0.0337, 0.8871], ["Be", 0.0216, 0.164, 0.8073], ["O", 0.3678, 0.3787, 0.477], ["O", 0.7806, 0.847, 0.4933], ["O", 0.7759, 0.3842, 0.6661], ["O", 0.5682, 0.8569, 0.5411], ["Be", 0.6327, 0.6079, 0.5122], ["Be", 0.3957, 0.9902, 0.773], ["Be", 0.4561, 0.5464, 0.5601], ["N", 0.0074, 0.4346, 0.7669], ["O", 0.7764, 0.4327, 0.566], ["Be", 0.5869, 0.6942, 0.7259], ["O", 0.1258, 0.1199, 0.4852], ["O", 0.843, 0.9669, 0.9495], ["O", 0.403, 0.7839, 0.9684], ["O", 0.4246, 0.8234, 0.6439], ["O", 0.9088, 0.5324, 0.702], ["Be", 0.4243, 0.6883, 0.6312], ["O", 0.5494, 0.9992, 0.9032], ["O", 0.7563, 0.9765, 0.5507], ["O", 0.6474, 0.8308, 0.6123]]}, "definitions": "The barrier for holes is the channel's valence edge less the insulator's, and that for electrons is the insulator's conduction edge less the channel's. By our own rule, the glass's valence edge passes over one filled level for every 20 anions, which in oxides usually puts it 0.2 to 0.7 eV under the highest, and with nitrogen can put it further. Its conduction edge passes over up to as many empty levels that are spread over fewer than ten atoms.", "run_times": ["r²SCAN and HSE06 on the channel's crystal in our DFT code (8 atoms): 44 s on 16 vCPUs (Intel Xeon).", "melt, quench and vibrations of the glass with PET-MAD, 6 runs (134 atoms): 3,016 to 3,770 s each on 4 vCPUs (AMD EPYC).", "r²SCAN relaxation of the glass in our DFT code, 6 runs (134 atoms): 160 to 392 s each on 16 vCPUs (AMD EPYC, Intel Xeon).", "levels of the glass in our DFT code, once with HSE06 and twice with dielectric-dependent PBE0, 6 runs (134 atoms): 211 to 524 s each on 16 vCPUs (AMD EPYC, Intel Xeon).", "melt and quench of the insulator on the channel with PET-MAD, 10 runs (271 atoms): 754 to 2,541 s each on 16 vCPUs (AMD EPYC, Intel Xeon).", "r²SCAN relaxation of the stack in our DFT code, 10 runs (271 atoms): 244 to 403 s each on 16 vCPUs (AMD EPYC, Intel Xeon)."]}